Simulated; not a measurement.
{"formula": "Cs3NaMg2Pb2", "space_group": "Pm", "property": "refractive index and optical absorption", "method": {"name": "r²SCAN by independent particles, moved to HSE06's gap, without excitons, local fields, phonons or spin–orbit coupling", "program": "dft", "known_error": "In our tests on 54 crystals with direct gaps over 1.2 eV, it missed the refractive index measured below the gap by 3% on average, while Abbe numbers were about a quarter too high, and absorption near the edge was often only half the measured."}, "notes": ["If p, d or f levels of Pb form a band edge, spin–orbit coupling mixes them, which can shrink the spread between polarisations.", "The remaining notes are on the crystal's structure and ground state.", "The ground state's two gaps alone don't show whether spin–orbit coupling has inverted the bands.", "Without spin–orbit coupling, the gap in r²SCAN of a compound of Pb, Bi or Po can be far wider than the real one, as it is in PbTe and Bi₂Te₃.", "With spin–orbit coupling a gap in r²SCAN is usually too narrow, unless the bands are inverted, so it needn't be nearer the real one than the gap without."], "caution": "Some of these results are doubtful; see the notes after them.", "structure": {"cell": {"a": 7.712, "b": 6.623, "c": 7.384, "beta": 101.83}, "sites": [["Cs", "1a", 0, 0, 0], ["Cs", "1a", 0.3499, 0, 0.6736], ["Cs", "1b", 0.0751, 0.5, 0.4078], ["Na", "1b", 0.662, 0.5, 0.6955], ["Mg", "2c", 0.5614, 0.2474, 0.2196], ["Pb", "1a", 0.7943, 0, 0.4751], ["Pb", "1b", 0.3478, 0.5, 0.956]], "relaxed_in": "r²SCAN", "starting_structure": "a calculated one from the Open Quantum Materials Database"}, "values": {"refractive_index_at_long_wavelengths": 3.56, "electronic_permittivity": 12.6, "refractive_index_at_589_nm": 2.87, "refractive_index_at_589_nm_by_polarisation": {"at 39° from c": 2.98, "along b": 3.02, "at 27° from a": 2.67}, "birefringence_at_long_wavelengths": 0.694, "birefringence_at_589_nm": 0.356, "abbe_number": null, "onset_of_direct_absorption_at_1_per_μm_eV": 0.66, "onset_above_band_gap_eV": 0.44, "onset_of_direct_absorption_at_10_per_μm_eV": 1.24, "direct_absorption_at_589_nm_per_μm": 63, "efficiency_of_an_ideal_solar_cell_0.5_μm_thick_by_direct_absorption_percent": 1.9}, "ground_state": {"method": "r²SCAN", "program": "dft", "energy_above_hull_meV_per_atom": 46, "magnetic_order": "none"}, "notes_on_the_results": {"notes": ["Every transition is moved up by 0.02 eV, which makes the least direct gap 0.54 eV, as in HSE06. The band gap in HSE06 is 0.22 eV, and without phonons nothing is absorbed between the two.", "The transition across r²SCAN's least direct gap, at Γ, is allowed: its Kane energy 2|p|²/m is 1.20 eV, as a mean over polarisations.", "Some polarisation reaches 1 per μm at 0.56 eV, and at 0.80 eV all of them do, a spread of 0.24 eV. The first polarisation lies along b and the last at 30° from a, 90° apart.", "Up to 8 eV, the mean ε₂, smoothed by 0.1 eV, has a peak of 18 at 1.6 eV.", "Light of 589 nm lies above the direct gap, so the index there is the real part of a complex one, which we haven't tested and which can change fast with the wavelength. The mean index doesn't rise from 656 nm to 486, where it is 3.55 and 1.72, so it has no Abbe number.", "Sunlight (AM1.5G) offers 69.0 mA/cm² above the band gap of 0.22 eV, of which a film 500 nm thick on a mirror, with no reflection at its front, absorbs 61.8 by direct transitions. With only the radiative loss of a perfect absorber with that gap, a film's efficiency would be 1.9%.", "Spin–orbit coupling, which is left out, narrows the least direct gap by 0.20 eV, and may move the onsets by as much. A solar cell's efficiency could be far from this one.", "Spin–orbit coupling may invert these bands, which would make this spectrum's edge false.", "The onsets share the error of HSE06's gap. In our tests on 27 semiconductors to which it gave under 1 eV, HSE06 missed the measured gap by 0.2 eV on average."]}, "run_times": {"this_property": ["HSE06 single point with band energies, 2 runs (8 atoms, 40 k-points): 34 s (bands at 6 k-points) and 34 s (bands at 5 k-points) on 16 vCPUs (Intel Xeon).", "r²SCAN single point with independent-particle optics (8 atoms, 90 k-points, 103 bands, k·p interpolation between the k-points): 2.4 min on 4 vCPUs (Intel Xeon).", "r²SCAN single point with independent-particle optics (8 atoms, 90 k-points, 1 k-point for the optics, 16 empty bands): 60 s on 4 vCPUs (Intel Xeon).", "Together these used 32 vCPU-minutes."]}}